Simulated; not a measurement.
{"formula": "Ta6MoFe5", "space_group": "Cmmm", "property": "relaxed structure and formation energy", "method": {"name": "r²SCAN", "program": "our DFT code", "known_error": "On magnetic metals in our tests, it missed measured formation enthalpies by 0.08 eV per atom and volumes by 2% on average. Its competing phases and elements may have used any of our builds. Put on one zero, their energies agreed within 0.13 meV per atom in nine of ten, but about one magnetic run in fifty ended in another state."}, "notes": ["A learned potential took the relaxation's first steps, and DFT finished it. No distortion of lower symmetry was looked for, except any that an order of spins or orbitals brings, so the crystal may be unstable against one.", "The values with spin–orbit coupling rest on a further run, with no atom moved and the spins started along c. All the others leave it out. In our tests on six compounds, our DFT code and VASP differed by 0.01 eV per atom on average in the coupling's effect on the formation energy.", "The hull is built from a list of measured and predicted phases of these elements, in the same method. Most of those were relaxed by a learned potential and then loosely by DFT, which in a few left the potential's cell as it was.", "In our tests the cohesive energies of 22 transition metals missed by 0.4 eV per atom on average, and a compound carries its elements' errors in proportion.", "The states at the Fermi level are averaged over about 0.1 eV.", "A label such as Ta1 counts that element's sites, in the structure's order.", "The formation energy is relative to bcc Ta, bcc Mo and ferromagnetic bcc Fe.", "Our list of phases has no other structure of this formula, so none was compared.", "r²SCAN puts the magnetic metals Cr, Fe and Co too low in energy beside many of their compounds, so one that has been made can seem unstable, most of all where that element is among its competing phases. In our tests, the formation energies of CoSb, Co₂P, Zr₂Co, HfCo₂, FeGe, FeSi and Cr₃Si lay about 0.1 to 0.2 eV per atom above measured ones, but those of Pt's alloys with Cr or Fe (CrPt₃, FePt, FePt₃ and Fe₃Pt) lay about as far below.", "r²SCAN can give a metal moments that are too large, or that the real one lacks, and can choose the wrong order."], "caution": "Some of these results are doubtful; see the notes after them.", "structure": {"cell": {"a": 4.392, "b": 13.154, "c": 6.121}, "sites": [["Ta", "4k", 0, 0, 0.255], ["Ta", "8n", 0, 0.3318, 0.2522], ["Mo", "2b", 0.5, 0, 0], ["Fe", "2c", 0.5, 0, 0.5], ["Fe", "4i", 0, 0.1685, 0], ["Fe", "4j", 0, 0.1676, 0.5]], "relaxed_in": "r²SCAN", "before_relaxation": {"source": "a calculated one from the Alexandria database", "space_group": "Cmmm", "cell": {"a": 4.379, "b": 13.097, "c": 6.194}, "sites": [["Ta", "4k", 0, 0, 0.2554], ["Ta", "8n", 0, 0.3311, 0.2526], ["Mo", "2b", 0.5, 0, 0], ["Fe", "2c", 0.5, 0, 0.5], ["Fe", "4i", 0, 0.1689, 0], ["Fe", "4j", 0, 0.1668, 0.5]]}}, "values": {"formation_energy_eV_per_atom": -0.05, "energy_above_hull_meV_per_atom": 61, "cohesive_energy_eV_per_atom": 6.44, "band_gap_eV": 0.0, "states_at_fermi_level_per_eV_per_atom": 0.68, "unenhanced_sommerfeld_coefficient_mJ_per_K2_per_mol_of_atoms": 1.59, "density_g_per_cm3": 13.72, "volume_Å3_per_atom": 14.73, "magnetic_order": "ferrimagnetic", "kind_of_order_is_decided_in_this_method": false, "net_moment_μB_per_formula_unit": 0.7, "formation_energy_with_spin_orbit_eV_per_atom": -0.063, "band_gap_with_spin_orbit_eV": 0.0, "states_at_fermi_level_with_spin_orbit_per_eV_per_atom": 0.65, "dimensions_of_bonding": 3, "is_polar": false, "nearest_neighbours_Å": {"Ta–Fe": 2.64, "Ta–Mo": 2.69}, "neighbours": {"Ta1": "6 Fe (2 at 2.66, 2 at 2.67 and 2 at 2.71 Å), 2 Mo at 2.69 Å and 6 Ta (1 at 3.00 and 5 at 3.12 Å)", "Ta2": "7 Fe at 2.64 to 2.68 Å, 1 Mo at 2.70 Å and 6 Ta at 3.03 to 3.12 Å", "Mo": "8 Ta (4 at 2.69 and 4 at 2.70 Å) and 6 Fe (2 at 3.06 and 4 at 3.12 Å)", "Fe1": "8 Ta (4 at 2.66 and 4 at 2.68 Å), 2 Mo at 3.06 Å and 4 Fe at 3.11 Å", "Fe2": "8 Ta (2 at 2.65, 4 at 2.68 and 2 at 2.71 Å), 4 Fe (2 at 3.06 and 2 at 3.07 Å) and 2 Mo at 3.12 Å", "Fe3": "8 Ta (2 at 2.64 and 6 at 2.67 Å) and 6 Fe (2 at 3.06, 2 at 3.09 and 2 at 3.11 Å)"}, "lowest_mixture_of_other_formulas": [{"formula": "Ta6Fe7", "space_group": "R-3m", "share_of_atoms": 0.774, "formation_energy_eV_per_atom": -0.094, "structure_is_from": "the Materials Project"}, {"formula": "Ta5Mo3", "space_group": "P4/mmm", "share_of_atoms": 0.191, "formation_energy_eV_per_atom": -0.17, "structure_is_from": "OQMD"}, {"formula": "Ta2Mo", "space_group": "I4/mmm", "share_of_atoms": 0.036, "formation_energy_eV_per_atom": -0.158, "structure_is_from": "Alexandria"}], "energy_above_that_mixture_meV_per_atom": 61}, "notes_on_the_results": {"notes": ["The magnetic order is undecided, since the lowest states are too close to rank with confidence."]}, "run_times": {"relaxation_and_ground_state": ["The learned potential PET-OMat, first guess at the structure, which DFT may not use (12 atoms): 7 s on 4 vCPUs (Intel Xeon).", "Our DFT code, r²SCAN single point, 2 runs (12 atoms): 22 s (270 k-points, light settings) and 23 s (48 k-points, spin-polarised) on 4 vCPUs (Intel Xeon).", "Our DFT code, r²SCAN single point, 44 runs (spin-polarised): from 9 s (12 atoms, 420 k-points, light settings) to 4.1 min (24 atoms, 162 k-points, light settings) on 16 vCPUs, summing to 30 min.", "Our DFT code, r²SCAN relaxation, 5 runs (spin-polarised): from 20 s (12 atoms, 216 k-points, 5 steps) to 58 s (24 atoms, 120 k-points, 5 steps) on 16 vCPUs, summing to 3.2 min.", "Our DFT code, r²SCAN single point (12 atoms, 216 k-points, spin-polarised, light settings): 39 s on 16 vCPUs (Intel Xeon).", "Our DFT code, r²SCAN single point with band energies (12 atoms, 480 k-points, bands at 204 k-points, spin-polarised): 21 s on 16 vCPUs (AMD EPYC).", "Our DFT code, r²SCAN single point with density of states (12 atoms, 144 k-points, 1,152-point k-mesh for the density of states, spin-polarised): 13 s on 16 vCPUs (AMD EPYC).", "Our DFT code, r²SCAN+SOC single point with density of states (12 atoms, 144 k-points, 1,152-point k-mesh for the density of states): 87 s on 16 vCPUs (Intel Xeon).", "Together these used 9.6 vCPU-hours."]}}